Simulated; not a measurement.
{"formula": "Zr3Pd", "space_group": "Pm-3n", "property": "optical response and colour of a metal", "method": {"name": "r²SCAN", "program": "dft", "known_error": "In our tests on 21 metals, its reflectance near 633 nm missed the measured one by 4 percentage points in the median, but by 19 to 28 in copper, TiN and AuAl₂, and in an earlier test by 38 in VN."}, "notes": ["The spectrum is that of independent particles, without local fields or spin–orbit coupling. The free electrons' damping isn't calculated, but taken as 0.1 eV. The transitions between bands are smeared by 0.1 eV, and their lifetimes, which would smooth peaks and dips, are left out.", "A reflectance is a flat surface's at normal incidence, and the colour is that of its mirror reflection in daylight. They and ε are means over polarisations. The film is free-standing and has that mean ε, and the sunlight is AM1.5G. The sphere is far smaller than the wavelength, and a value for a range is a mean over photon energy. The dip is the lowest clear local minimum from 390 to 750 nm, and its place is only rough.", "The lowest plasmon is taken as the first energy at which ε₁ rises through zero with an ε₂ under 2, or under 5 if that zero is sharp. The strongest peak of energy loss can lie far higher. Over 8 eV ε₁ often grazes zero, so the plasmon can be many eV wide, and another zero could have counted. Its energy hasn't been tested against measurement."], "structure": {"cell": {"a": 5.473}, "sites": [["Zr", "6c", 0.25, 0, 0.5], ["Pd", "2a", 0, 0, 0]], "relaxed_in": "r²SCAN", "starting_structure": "a calculated one from the Alexandria database"}, "values": {"unscreened_plasma_energy_of_free_electrons_eV": 4.02, "lowest_plasmon_eV": 12.73, "interband_onset_eV": null, "reflectance_percent": {"450 nm": 61, "550 nm": 71, "633 nm": 66, "650 nm": 67}, "permittivity_at_633_nm": {"ε1": -11, "ε2": 27}, "dip_in_reflectance": {"wavelength_nm": 630, "reflectance_percent": 66}, "interband_ε2": {"0.5 eV": 80, "0.75 eV": 64, "1 eV": 54, "1.25 eV": 42, "1.5 eV": 43, "2 eV": 27, "3 eV": 8.3, "5 eV": 9.6}, "plasmonic_quality_−ε1/ε2_at_633_nm": 0.39, "colour_CIELAB": {"L*": 86, "a*": -3, "b*": 6, "C*": 6}, "sunlight_absorbed_by_an_opaque_piece_percent": 32, "daylight_through_a_10_nm_film_percent": 19, "absorption_of_a_small_sphere_in_water_um2_per_um3": {"400 to 700 nm": 17, "700 to 1350 nm": 3.4}, "mean_interband_ε2_from_800_to_2500_nm": 53}, "ground_state": {"method": "r²SCAN", "program": "dft", "energy_above_hull_meV_per_atom": 75, "magnetic_order": "none"}, "notes_on_the_results": {"notes": ["The mean ε₁ first rises through zero at 4.05 eV, but with an ε₂ of 7.7 that is too damped to count as a plasmon. The lowest zero that is sharp, or has little loss, is the plasmon at 12.73 eV.", "Up to 8 eV, the mean ε₂ of the transitions between bands has a local peak of 10 at 4.4 eV. It is already over 1 at 0.3 eV, the lowest energy that is looked at, so no onset is given. A clear window, in which it stays under 1 just above the plasmon, is looked for only where the plasmon lies under 5 eV.", "Between 0.5 and 5 eV, a small sphere of it in water absorbs with its most prominent peak at 3.95 eV, where its cross-section for each volume is 48 μm² per μm³ and ε is −0.67 + 7.7i. The sphere's plasmon needs ε₁ near −3.5 and a small ε₂.", "The remaining notes are on the crystal's structure and ground state.", "Another structure of this formula, one from Alexandria in space group Cmcm, lies 50 meV per atom below the crystal."]}, "run_times": {"this_property": ["r²SCAN single point with independent-particle optics (8 atoms, 500 k-points, 145 bands, k·p interpolation between the k-points): 98 s on 4 vCPUs (Intel Xeon)."]}}